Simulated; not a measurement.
{"formula": "ZnMnScS4", "space_group": "Imma", "property": "lattice thermal conductivity", "of": {"temperature_K": 300}, "method": {"name": "the phonons' Boltzmann equation with three-phonon, four-phonon and isotope scattering but none by electrons or spins, and wave-like tunnelling between branches, on forces from r²SCAN", "program": "The DFT code, phono3py 4.13 and FourPhonon 1.3, with our own scripts for the force constants", "known_error": "In our test on six metals, against the lattice's part in published calculations that have the electrons' scattering, three came within 15% and three were about 2 to 4 times too high, and four carbides and nitrides that we checked for their high values were 4 to 9 times too high."}, "notes": ["The crystal is taken as perfectly ordered, and any mixing of its elements on one kind of site, as in a solid solution, would usually lower the conductivity, and greatly if their masses differ widely.", "The conductivity is a mean over directions, for the perfect lattice as it is at 0 K, whether or not that survives to this temperature.", "The force constants were fitted to the forces in 100 randomly displaced supercells, without the long-range forces of Born charges, which need a gap.", "The forces are those of the ferromagnetic state that was calculated, at 0 K. Heat that the spins carry is left out, and so is their scattering of phonons. That scattering would lower the lattice's part, above all where the spins are disordered.", "In r²SCAN the crystal has no gap, or one of under 0.1 eV. Heat that electrons carry, which is most of a good metal's, is left out, and so is their scattering of phonons. In our test, InAs, InSb and black phosphorus, whose calculated gaps are under 0.1 eV, came within 13% of their measured conductivities. Cu, TiC and θ-TaN came within 15% of the lattice's part in published calculations that have that scattering, but W was 4 times as high. Al was about 2 to 3.5 times as high as published even without it. TiN, HfN, TaC and NbC, which were checked for their high values, were 4 to 9 times as high as published lattice parts.", "The strongest bonds set the cubic forces' share, which says little of a loosely held atom.", "The carriers' medians are weighted by the heat that each mode carries, and that of the free path needn't be the product of the other two. These medians follow whichever modes still carry the heat, so more scattering can raise them.", "Branches are counted from the lowest at each wavevector.", "The phonons' mesh has 490 wavevectors, and a listed mode's share of the heat is that of all its equivalent wavevectors together. The modes nearest Γ also stand for the longer waves that the mesh misses, so their shares, and those of the lowest frequencies, depend on the mesh.", "Tunnelling between branches is in the conductivity, and is left out of the shares of the heat and of the medians.", "An element's sites are numbered in the order in which the structure lists them.", "The heat capacity and the diffusivity too are the vibrations' alone.", "The supercells' electrons are smeared by 0.2 eV, which weakens any anomaly that comes from the Fermi surface.", "Wavevectors q are in the reciprocal axes of the conventional cell.", "The remaining notes are on the crystal's structure and ground state.", "Without a U, r²SCAN can turn an insulating sulfide or selenide with moments into a metal, as r²SCAN did GaV₄S₈ in our tests, though most such metals had no gap in HSE06 either.", "r²SCAN can give a metal moments that are too large, or that the real one lacks, and can choose the wrong order."], "structure": {"cell": {"a": 7.368, "b": 7.365, "c": 10.079}, "sites": [["Zn", "4e", 0, 0.25, 0.6268], ["Mn", "4a", 0, 0, 0], ["Sc", "4c", 0.25, 0.25, 0.25], ["S", "8h", 0, 0.0089, 0.239], ["S", "8i", 0.2316, 0.25, 0.9976]], "relaxed_in": "r²SCAN", "starting_structure": "a calculated one from the Alexandria database"}, "values": {"conductivity_W_per_m_K": 5.5, "conductivity_by_axis_W_per_m_K": {"a": 5.9, "b": 5.2, "c": 5.2}, "isotopically_pure_conductivity_W_per_m_K": 5.5, "conductivity_in_100_nm_grains_W_per_m_K": 3.1, "conductivity_by_axis_within_one_100_nm_grain_W_per_m_K": {"a": 3.4, "b": 3.0, "c": 2.9}, "frequency_below_which_heat_is_carried_in_100_nm_grains_cm-1": {"50%": 66, "90%": 168}, "percent_of_heat_by_the_lowest_three_branches_in_100_nm_grains": 69, "lattice_thermal_diffusivity_mm2_per_s": 2.8, "isochoric_heat_capacity_MJ_per_m3_K": 1.93, "heat_carriers": {"median_free_path_nm": 60, "median_speed_km_per_s": 3.1, "median_lifetime_ps": 21, "percent_of_heat_capacity_that_carries_half_the_heat": 0.44}, "frequency_below_which_heat_is_carried_cm-1": {"50%": 47, "90%": 136}, "percent_of_heat_by_frequency_cm-1": {"0 to 40": 40, "40 to 60": 24, "60 to 80": 15, "80 to 100": 6, "100 to 120": 3, "120 to 140": 3, "140 to 160": 3, "160 to 180": 2, "over 180": 5}, "percent_of_heat_by_branch": {"1": 18, "2": 41, "3": 23, "4": 2, "5": 1, "6": 0, "7 to 42": 15}, "modes_that_carry_the_most_heat": [{"branch": 2, "at": "q = (0, 1/7, 0)", "equivalent_wavevectors": 2, "frequency_cm-1": 22, "speed_km_per_s": 3.3, "lifetime_ps": 180, "percent_of_heat": 4.3}, {"branch": 2, "at": "q = (1/7, 0, 0)", "equivalent_wavevectors": 2, "frequency_cm-1": 22, "speed_km_per_s": 3.3, "lifetime_ps": 170, "percent_of_heat": 4.2}, {"branch": 2, "at": "q = (1/7, 1/7, 1/5)", "equivalent_wavevectors": 8, "frequency_cm-1": 38, "speed_km_per_s": 3.2, "lifetime_ps": 54, "percent_of_heat": 3.8}, {"branch": 2, "at": "q = (0, 0, 1/5)", "equivalent_wavevectors": 2, "frequency_cm-1": 22, "speed_km_per_s": 3.2, "lifetime_ps": 160, "percent_of_heat": 3.7}, {"branch": 3, "at": "q = (1/7, 0, 0)", "equivalent_wavevectors": 2, "frequency_cm-1": 39, "speed_km_per_s": 6.0, "lifetime_ps": 46, "percent_of_heat": 3.6}, {"branch": 1, "at": "q = (1/7, 1/7, 0)", "equivalent_wavevectors": 4, "frequency_cm-1": 30, "speed_km_per_s": 3.1, "lifetime_ps": 94, "percent_of_heat": 3.5}, {"branch": 1, "at": "q = (0, 0, 1/5)", "equivalent_wavevectors": 2, "frequency_cm-1": 22, "speed_km_per_s": 3.2, "lifetime_ps": 140, "percent_of_heat": 3.4}, {"branch": 3, "at": "q = (1/7, 0, 1/5)", "equivalent_wavevectors": 4, "frequency_cm-1": 56, "speed_km_per_s": 5.9, "lifetime_ps": 24, "percent_of_heat": 3.1}], "heat_capacity_weighted_anharmonic_linewidth_percent_of_frequency": 2.6, "cubic_forces_at_classical_thermal_displacements_percent_of_harmonic": 21, "four_phonon_percent_of_heat_carrying_phonons_scattering": 7, "tunnelling_percent_of_conductivity": 6}, "ground_state": {"method": "r²SCAN", "program": "dft", "energy_above_hull_meV_per_atom": 50, "magnetic_order": "ferromagnetic"}, "notes_on_the_results": {"notes": ["The conductivity would be 7% higher without four-phonon scattering, and unchanged in the relaxation-time approximation.", "Our own correction for the longest sound waves, which phono3py's mesh samples poorly, gives 17% of the conductivity.", "The grains' walls are taken to scatter every phonon. The conductivity in grains includes 0.33 W/(m K) of tunnelling, which was calculated again with the walls' scattering added to the modes' widths. The values by axis within one grain include tunnelling.", "Tunnelling isn't calculated again for the mean values without four-phonon scattering and with one isotope of each element, but is held at 0.32 W/(m K).", "By the fitted force constants, the lowest optical mode at Γ is 94 cm⁻¹, with 37% of its kinetic energy on Mn, 34% on S (22% on S1 and 12% on S2) and 29% on Sc; and the lowest mode of the waves that double the cell, at q = (0, 1/2, 1/2), is 55 cm⁻¹, moving the atoms mostly along a, with 42% of its kinetic energy on S (26% on S1 and 17% on S2), 24% on Sc, 18% on Zn and 15% on Mn. A mode can be low because its atoms are heavy, so these shares needn't show which atom is held most loosely.", "A separate calculation of its harmonic spectrum, by frozen waves, found no imaginary mode at its own wavevectors."]}, "run_times": {"this_property": ["Drawing of randomly displaced supercells: 3 s on 4 vCPUs (Intel Xeon).", "r²SCAN single point, 104 runs (spin-polarised): from 21 s (42 atoms, 24 k-points) to 3.1 min (70 atoms, 36 k-points) on 16 vCPUs, summing to 2.5 h.", "phono3py and FourPhonon, phonon Boltzmann transport with three-phonon scattering and randomly sampled four-phonon processes, after a fit of force constants to given forces (14 atoms, 490 three-phonon q-points): 2.8 min on 16 vCPUs (AMD EPYC).", "Together these used 40 vCPU-hours."]}}